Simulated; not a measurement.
{"formula": "La3NiSi3", "space_group": "C2/m", "property": "electric field gradients and quadrupole couplings", "method": {"name": "r²SCAN", "program": "dft", "known_error": "These runs use the DFT code's usual PAW data, as the ground state did."}, "notes": ["The gradients are for atoms at rest. Vzz is the tensor's principal value of largest size. A coupling is the size of eQVzz/h, for the isotope's tabulated quadrupole moment Q (Stone, IAEA, INDC(NDS)-0833, 2021). A site's number counts its element's sites in the structure's order.", "The gradients are those of the magnetic state, whose order, uneven filling of the orbitals or slight distortion can give a site a gradient or an asymmetry that the structure's symmetry forbids. Where it makes a site's atoms differ, the largest is given. An NQR line leaves out the hyperfine field of that order, which would split it.", "The remaining notes are on the crystal's structure and ground state.", "r²SCAN can give a metal moments that are too large, or that the real one lacks, and can choose the wrong order."], "caution": "Some of these results are doubtful; see the notes after them.", "values": {"sites": {"La1": {"Vzz_1e21_V_per_m2": 11.8, "asymmetry": 0.45, "Vzz_axis": "at 84° to its shortest bond (to Si)", "isotope": "139La", "quadrupole_coupling_size_MHz": 58.8, "highest_NQR_line_MHz": 12.3}, "La2": {"Vzz_1e21_V_per_m2": -3.31, "asymmetry": 0.26, "Vzz_axis": "at 58° to its shortest bond (to Si)", "isotope": "139La", "quadrupole_coupling_size_MHz": 16.5, "highest_NQR_line_MHz": 3.51}, "La3": {"Vzz_1e21_V_per_m2": 2.53, "asymmetry": 0.93, "Vzz_axis": "at 90° to its shortest bond (to Si)", "isotope": "139La", "quadrupole_coupling_size_MHz": 12.6, "highest_NQR_line_MHz": 2.45}, "Ni": {"Vzz_1e21_V_per_m2": null}, "Si1": {"Vzz_1e21_V_per_m2": -3.3, "asymmetry": 0.97}, "Si2": {"Vzz_1e21_V_per_m2": -2.85, "asymmetry": 0.88}, "Si3": {"Vzz_1e21_V_per_m2": 3.36, "asymmetry": 0.08}}}, "structure": {"cell": {"a": 11.502, "b": 4.258, "c": 14.097, "beta": 110.45}, "sites": [["La", "4i", 0.0261, 0, 0.3905], ["La", "4i", 0.1093, 0, 0.9193], ["La", "4i", 0.2506, 0, 0.232], ["Ni", "4i", 0.2691, 0, 0.6105], ["Si", "4i", 0.3127, 0, 0.4585], ["Si", "4i", 0.4053, 0, 0.924], ["Si", "4i", 0.4461, 0, 0.7624]], "relaxed_in": "r²SCAN", "starting_structure": "a calculated one from the Alexandria database"}, "ground_state": {"method": "r²SCAN", "program": "dft", "energy_above_hull_meV_per_atom": 44, "magnetic_order": "antiferromagnetic"}, "notes_on_the_results": {"notes": ["In 10²¹ V/m², Vzz comes out as −0.41 (asymmetry 0.41) at Ni. That isn't given as a value, since it changes much with the k-points.", "At Si1, Si2 and Si3, a coarser mesh of k-points may change the gradient by up to a quarter, or by 0.04 × 10²¹ V/m² where it is small.", "Where the asymmetry is near 1, Vzz's sign and axis say little.", "The remaining notes are on the crystal's structure and ground state.", "Another structure of this formula, one from the Materials Project in space group Imm2, lies 16 meV per atom below the crystal."]}, "run_times": {"this_property": ["r²SCAN single point with electric field gradients (28 atoms, 180 k-points, spin-polarised): 6.9 min on 16 vCPUs (Intel Xeon).", "r²SCAN single point with electric field gradients on a coarser k-mesh as a check (28 atoms, 100 k-points, spin-polarised): 1.7 min on 16 vCPUs (Intel Xeon).", "Together these used 2.3 vCPU-hours."]}}